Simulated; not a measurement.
{"formula": "CsGdTe4", "space_group": "P4/nbm", "property": "phonon spectrum", "method": {"name": "harmonic phonons by finite displacements in r²SCAN+rVV10", "program": "The DFT code for the forces and phonopy 4.13 for the interpolation, with our own scripts for the force constants and sums", "known_error": "In our tests of r²SCAN on magnetic insulators, mostly with a U, the highest optical frequency at Γ, without any longitudinal shift, was typically 1% from the measured one and at worst 35% (17 crystals), and the entropy, which lacks the spins' part, up to 22% too low (4)."}, "notes": ["The force constants are from frozen waves at 6 distinct wavevectors, on a superlattice that is at least 13 Å across.", "Its magnetic state has less symmetry than its space group, as has any distortion that comes with it, which can split modes, and where it makes two kinds of one named point, the softer is listed.", "The LO–TO splitting is from Born charges and ε∞ found by perturbation theory with PBEsol, on the crystal as relaxed in PBEsol, so the longitudinal modes and the highest frequency are less sure than the rest.", "The sums over the modes are given whether or not the crystal survives to each temperature, and leave out anharmonicity, thermal expansion and the spins' part.", "An instability between the calculated wavevectors could be missed, as could a weak one to a uniform strain.", "The Debye temperature is that of a Debye spectrum with the same mean frequency, and can lie far from the usual one, which rests on the sound waves.", "The dispersion's lines are in the reciprocal axes of the conventional cell, and run from Γ up to the wave that doubles the primitive cell. A point with * is interpolated, which is least sure for the lowest branches, and can make a real mode imaginary. At ζ = 0 the longitudinal modes have their shift for that direction. The moments make some equivalent directions unlike. Each line is only one of those, and its indices don't say which.", "The values leave out spin–orbit coupling.", "The remaining notes are on the crystal's structure and ground state.", "r²SCAN+rVV10 can choose the wrong magnetic order, or give one to a crystal that really has none."], "caution": "The crystal's structure or ground state is in some doubt; see the notes after the results.", "structure": {"origin_choice": 2, "cell": {"a": 6.879, "c": 9.424}, "sites": [["Cs", "2a", 0.25, 0.25, 0], ["Gd", "2b", 0.25, 0.25, 0.5], ["Te", "8m", 0.1061, 0.8939, 0.3048]], "relaxed_in": "r²SCAN+rVV10", "starting_structure": "a measured one from the Crystallography Open Database"}, "values": {"has_imaginary_modes": false, "highest_frequency_cm-1": 179, "optical_frequencies_at_gamma_cm-1": [34, 42, 42, 46, 46, 56, 56, 69, 74, 74, 74, 78, 80, 81, 81, 87, 87, 87, 92, 93, 93, 107, 112, 112, 122, 122, 124, 124, 129, 168, 168, 177, 179], "frequencies_at_zone_boundary_cm-1": {"Z": [19, 19, 36, 39, 39, 40, 45, 45, 55, 55, 62, 68, 74, 74, 74, 78, 81, 81, 91, 91, 92, 92, 92, 105, 108, 111, 112, 122, 122, 124, 124, 134, 168, 168, 177, 179], "R": [31, 31, 44, 44, 49, 49, 51, 51, 58, 58, 61, 61, 71, 71, 79, 79, 84, 84, 85, 85, 88, 88, 95, 95, 98, 98, 115, 115, 125, 125, 131, 131, 173, 173, 174, 174], "M": [36, 36, 42, 43, 43, 43, 53, 53, 53, 53, 62, 62, 67, 67, 70, 70, 76, 76, 89, 89, 94, 94, 99, 99, 101, 101, 119, 119, 124, 124, 124, 125, 170, 170, 172, 172], "X": [39, 39, 43, 43, 46, 46, 53, 53, 58, 58, 65, 65, 65, 65, 69, 69, 84, 84, 87, 87, 93, 93, 94, 94, 99, 99, 115, 115, 126, 126, 130, 130, 173, 173, 174, 174], "A": [39, 39, 44, 44, 48, 48, 51, 52, 57, 57, 58, 58, 62, 62, 66, 67, 76, 76, 94, 94, 95, 95, 96, 96, 101, 101, 119, 119, 124, 124, 124, 124, 170, 170, 172, 172]}, "dispersion_cm-1": {"(ζ, 0, 0)": {"ζ = 0": [0, 0, 0, 34, 42, 42, 46, 47, 56, 56, 69, 74, 74, 74, 78, 80, 81, 81, 87, 87, 87, 92, 93, 93, 107, 112, 112, 122, 122, 124, 129, 134, 168, 168, 177, 179], "ζ = 1/4*": [12, 26, 36, 43, 43, 43, 47, 49, 52, 56, 63, 69, 70, 72, 74, 82, 82, 83, 86, 89, 90, 92, 94, 98, 100, 107, 113, 121, 121, 126, 129, 133, 169, 170, 177, 178], "ζ = 1/2": [39, 39, 43, 43, 46, 46, 53, 53, 58, 58, 65, 65, 65, 65, 69, 69, 84, 84, 87, 87, 93, 93, 94, 94, 99, 99, 115, 115, 126, 126, 130, 130, 173, 173, 174, 174]}, "(ζ, ζ, 0)": {"ζ = 0": [0, 0, 0, 34, 42, 42, 46, 47, 56, 56, 69, 74, 74, 74, 78, 80, 81, 81, 87, 87, 87, 92, 93, 93, 107, 112, 112, 122, 122, 124, 129, 134, 168, 168, 177, 179], "ζ = 1/4*": [25, 25, 42, 42, 45, 46, 48, 51, 56, 57, 63, 63, 65, 70, 75, 75, 77, 84, 88, 92, 93, 93, 94, 96, 102, 102, 114, 119, 124, 126, 127, 131, 169, 171, 176, 176], "ζ = 1/2": [36, 36, 42, 43, 43, 43, 53, 53, 53, 53, 62, 62, 67, 67, 70, 70, 76, 76, 89, 89, 94, 94, 99, 99, 101, 101, 119, 119, 124, 124, 124, 125, 170, 170, 172, 172]}, "(0, 0, ζ)": {"ζ = 0": [0, 0, 0, 34, 42, 42, 46, 46, 56, 56, 69, 74, 74, 74, 78, 81, 81, 87, 87, 87, 92, 93, 93, 93, 107, 112, 112, 122, 122, 124, 124, 133, 168, 168, 177, 179], "ζ = 1/4*": [12, 12, 23, 37, 43, 43, 44, 44, 56, 56, 66, 74, 74, 74, 78, 78, 81, 81, 88, 88, 90, 93, 93, 102, 108, 112, 112, 122, 122, 124, 124, 134, 168, 168, 177, 179], "ζ = 1/2": [19, 19, 36, 39, 39, 40, 45, 45, 55, 55, 62, 68, 74, 74, 74, 78, 81, 81, 91, 91, 92, 92, 92, 105, 108, 111, 112, 122, 122, 124, 124, 134, 168, 168, 177, 179]}}, "density_of_states": {"bin_width_cm-1": 10, "percent_of_modes": [0, 1, 2, 5, 12, 9, 9, 9, 9, 13, 4, 5, 10, 2, 0, 0, 2, 9]}, "mean_frequency_cm-1": 89, "mean_frequency_by_element_cm-1": {"Cs": 55, "Gd": 98, "Te": 95}, "debye_temperature_of_the_mean_frequency_K": 171, "widest_gap_cm-1": 34, "branch_groups": [{"branches": 32, "range_cm-1": [0, 134], "kinetic_energy_percent": {"Te": 63, "Cs": 19, "Gd": 19}}, {"branches": 4, "range_cm-1": [168, 179], "kinetic_energy_percent": {"Te": 99}}], "zero_point_energy_meV_per_atom": 16.6, "vibrational_free_energy_meV_per_atom": {"50 K": 15, "100 K": 6, "200 K": -28, "298 K": -73, "600 K": -257, "1000 K": -560}, "vibrational_entropy_J_per_K_mol_atoms": {"50 K": 10.6, "100 K": 23.5, "200 K": 39.4, "298 K": 49.1, "600 K": 66.3, "1000 K": 79.0}, "isochoric_heat_capacity_J_per_K_mol_atoms": {"50 K": 15.1, "100 K": 21.4, "200 K": 24.0, "298 K": 24.5, "600 K": 24.8, "1000 K": 24.9}, "isochoric_specific_heat_at_298_K_J_per_g_K": 0.184, "mean_on_site_force_constant_N_per_m": {"Cs": 26, "Gd": 101, "Te": 81}, "rms_displacement_along_one_axis_at_298_K_Å": {"Cs": 0.165, "Gd": 0.118, "Te": 0.127}, "rms_displacement_along_one_axis_at_0_K_Å": {"Cs": 0.051, "Gd": 0.037, "Te": 0.042}, "rms_displacement_by_axis_at_298_K_Å": {"Cs": {"c": 0.152, "perpendicular to c": 0.172}, "Gd": {"c": 0.148, "perpendicular to c": 0.1}, "Te": {"c": 0.151, "perpendicular to c": 0.113}}}, "ground_state": {"method": "r²SCAN+rVV10", "program": "dft", "energy_above_hull_meV_per_atom": 0, "magnetic_order": "antiferromagnetic"}, "notes_on_the_results": {"notes": ["The optical frequencies at Γ are without the shift of the longitudinal modes, which takes none above the highest.", "The zone's boundary is listed only where a wave doubles the cell. The softest mode there has 76% of its kinetic energy on Te and 24% on Gd, and moves the atoms mostly perpendicular to c.", "The forces are those of its calculated antiferromagnetic order at 0 K.", "The remaining notes are on the crystal's structure and ground state.", "In r²SCAN+rVV10, a gap as narrow as this crystal's is often half the real one, or less."]}, "run_times": {"this_property": ["r²SCAN+rVV10 single point, 48 runs (spin-polarised): from 79 s (24 atoms, 108 k-points) to 11 min (48 atoms, 54 k-points) on 16 vCPUs, summing to 5.2 h.", "PBEsol single point (24 atoms, 3×3×3 k-mesh, spin-polarised): 33 s on 4 vCPUs (AMD EPYC).", "PBEsol single point (24 atoms, 64 k-points, spin-polarised): 18 s on 16 vCPUs (AMD EPYC).", "PBEsol relaxation, 2 runs (24 atoms, spin-polarised): 24 s (3×3×3 k-mesh, 7 steps) and 24 s (54 k-points, 4 steps) on 16 vCPUs (AMD EPYC).", "PBEsol single point with band energies, 2 runs (24 atoms, 54 k-points, spin-polarised): 22 s (bands at 12 k-points) and 36 s (bands at 36 k-points) on 16 vCPUs (AMD EPYC).", "PBEsol DFPT permittivity and Born charges with their ground state (24 atoms, 54 k-points, 128-point k-mesh for the density and further k-points of its own for the field's response, spin-polarised): 3.1 min on 32 vCPUs (AMD EPYC).", "phonopy, phonon spectrum and thermal properties from given force constants (12 atoms): 2 s on 4 vCPUs (AMD EPYC).", "phonopy, phonon density of states from given force constants (12 atoms): 2 s on 4 vCPUs (AMD EPYC).", "phonopy, phonon dispersion from given force constants (12 atoms): 1 s on 4 vCPUs (AMD EPYC).", "Together these used 86 vCPU-hours."]}}